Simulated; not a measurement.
{"fragment": "H", "formula": "H", "covered_by": "CH3*, 4 in the cell, or 3.5 a nm²", "face": "NiSi₂(111)", "about": "Part of a network of reactions for the thermal atomic layer deposition of NiSi2 on itself. The slab was cut from the crystal at rev-vdW-DF2's lattice (a = 5.437 Å), and is 10.9 Å thick, with its lowest 50% of atoms held and Si outermost. In rev-vdW-DF2 it had the lowest surface energy of 18 endings of 9 low-index faces that aren't polar, each in its smallest cell, at chemical potentials midway between those of the film's equilibria with its two neighbouring solids. In rev-vdW-DF2's tests of this slab with Cl, CO and an adatom, a finer k-mesh than the energies' moved an energy of adsorption by up to 0.02 eV (2.5%), a wider cell (where the site was the same) by 0.009 eV (1.1%), and more held layers by 0.01 eV (1.2%), where the percentages are of those energies' mean size.", "method": "Plane-wave PAW DFT in our DFT code. rev-vdW-DF2 made the structures and vibrations, from starts that learned potentials proposed, and r²SCAN+rVV10, optB88-vdW and RPBE are single points on those structures. optB88-vdW is close kin to rev-vdW-DF2, so their agreement shows little. RPBE has no dispersion, so it binds large fragments too weakly, to the slab and to each other. A star marks what is adsorbed. Energies are electronic, with no zero-point energy unless they say so. PET-MAD ran with D3 dispersion. The slab is Ni36Si72, with its lowest 54 atoms held, in a cell of 1.15 nm² by 27.5 Å, with a dipole correction. Its k-mesh is 2×2 shifted for structures and 3×3 shifted for energies, which are extrapolated from a Gaussian smearing of 0.2 eV. Each energy had a search for lower electronic states. rev-vdW-DF2's also tested for a magnet, and the other methods have spin only where it found one. In a bond or a structure the slab's atoms are marked (s) and the layer's (l), and z is from the slab's highest atom under the layer alone. Atoms count as bonded within 1.22 times the sum of their covalent radii plus 0.1 Å, and hollows of different stacking aren't told apart. Wavenumbers are with the slab held still, so by the reduced mass the stretch of a bond to one of its atoms is too low, by up to about half where that atom is much the lighter. The layer is held still too, so the stretch of a heavy atom's bond to one of its light atoms can be several times too low. The layer's copies are spectators, and whatever the equation names is added to them. Every structure has that same count, which stay whole on the slab but are arranged anew, and its energy is taken against the layer alone, as its own search arranged it, which needn't be the lowest way. What is added can squeeze the spectators into the rest of a small cell, which can cost more than on a wide face at this coverage. Only a metal atom that is added, bare or in a complex, may bond to spectators, and not if one of its ligands is their like. Any other bond to one counts as another species, and so as another step. Whether such a layer would form, or last at a process's temperature, isn't tested here.", "the_layer_alone_in_rev-vdW-DF2": {"copies_by_their_bonds": {"C to 1 Si": 4}}, "known_errors": ["Against 9 binding energies of H, O and small molecules on Ru, Rh and Ir, derived from measurements, the mean absolute error was 0.33 eV (29% of the mean size) in rev-vdW-DF2, 0.49 (43%) in r²SCAN+rVV10, 0.33 (29%) in optB88-vdW and 0.29 (25%) in RPBE. In rev-vdW-DF2, all of them were too strong. RPBE's error is mostly that of NH₃ and two alkanes, which it binds too weakly or not at all. In rev-vdW-DF2, 7 differences between them of over 0.2 eV (0.61 on average) were 25% off, and 100% had the right sign. So rev-vdW-DF2 missed our pass mark (0.2 eV and 25%, with differences under 50% off and 85% right in sign). Trends between faces are barely tested. No measured case had a halogen, a precursor or a large ligand, or was on Mo or a compound.", "That check is of clean faces. Among spectators only two values were checked, water's binding among O on Ru and CO's barrier to burning among O on Rh (with 0.44 of a layer, against the measured 0.5), and the mean absolute error was 0.18 eV (20% of the mean size) in rev-vdW-DF2, 0.33 (37%) in r²SCAN+rVV10, 0.18 (21%) in optB88-vdW and 0.27 (30%) in RPBE. These are too few for a pass.", "A lower arrangement may exist. A fragment that is no step's reactant has seldom had such a start.", "Of 161 random states and tops on covered faces, a search twice as long from another seed found one lower by over 0.1 eV for 29 (18%), by 1.12 eV at most, and only a higher one for 25. It found one for 1 of the 2 that had none.", "In 14 random cases with no spin in the narrower cells, VASP's r²SCAN+rVV10 gave the saddles' heights over their two ends within 0.008 eV of this program's on average (1.0% of their mean size), and 0.04 eV at worst."], "search": "The learned potential PET-MAD relaxed 65 starts, and then 32 changes to the lowest. Some were set aside, as a spectator rose out of contact with the slab (4 starts). Another learned potential relaxed the lowest again. DFT relaxed 5 of the proposed structures.", "reaction": "0.5 H2(g) → H*", "its_energy_eV": {"covered": {"rev-vdW-DF2": -0.25, "r²SCAN+rVV10": -0.34, "optB88-vdW": -0.27, "RPBE": -0.21, "range": "0.13 eV, 49% of their mean size (0.09 eV without RPBE)", "signs": "agree"}, "clean": {"rev-vdW-DF2": -0.28, "r²SCAN+rVV10": -0.42, "optB88-vdW": -0.3, "RPBE": -0.22}}, "rise_from_the_clean_face_eV": {"rev-vdW-DF2": 0.03, "r²SCAN+rVV10": 0.07, "optB88-vdW": 0.03, "RPBE": 0.01, "range": "0.06 eV, of values near zero (0.04 eV without RPBE)", "signs": "too near zero to tell"}, "in_rev-vdW-DF2": {"bonded": "H to 1 Si", "bonded_on_the_clean_face": "H to 1 Si", "bonds_to_the_slab_Å": {"H1–Si(s)": [1.51]}, "bader_charge_e": -0.62, "work_function_eV": {"the_layer_alone": 4.28, "with_it": 4.33}, "wavenumbers_cm-1": "482 509 1989", "to_the_nearest_spectators_Å": ["H1–H(l) 2.83", "H1–H(l) 3.00", "H1–H(l) 3.01"], "structure_Å": "H1 0.00 0.00 1.46; Si(s) 0.08 0.01 -0.04; H(l) -2.71 -0.23 2.25; H(l) -0.91 2.75 2.24; H(l) -1.69 -2.34 2.30"}, "run_times": ["a search for a fragment's layers with the learned potential PET-MAD (180 atoms): 7,710 s on 16 vCPUs (AMD EPYC).", "anneals by molecular dynamics, and relaxations with a learned potential, and not DFT (124 atoms): 94 s on one shared H100.", "relaxations with a learned potential, and not DFT, 2 runs (124 to 125 atoms): 1 s each on one shared H100.", "rev-vdW-DF2 relaxation of a slab in our DFT code, 9 runs (124 to 125 atoms): 49 to 237 s each on 16 vCPUs (AMD EPYC, Intel Xeon).", "rev-vdW-DF2 single point on a slab in our DFT code, with a search for lower electronic states, 3 runs (124 to 125 atoms): 67 to 454 s each on 16 vCPUs (AMD EPYC, Intel Xeon).", "a search for a fragment's poses with the learned potential PET-MAD (109 atoms): 85 s on 16 vCPUs (AMD EPYC).", "a search for a fragment's poses among spectators with the learned potential PET-MAD (125 atoms): 256 s on 16 vCPUs (AMD EPYC).", "r²SCAN+rVV10 single point on a slab in our DFT code, with a search for lower electronic states, 2 runs (124 to 125 atoms): 214 to 329 s each on 16 vCPUs (AMD EPYC).", "optB88-vdW single point on a slab in our DFT code, with a search for lower electronic states, 2 runs (124 to 125 atoms): 69 to 211 s each on 16 vCPUs (AMD EPYC, Intel Xeon).", "RPBE single point on a slab in our DFT code, with a search for lower electronic states, 2 runs (124 to 125 atoms): 48 to 87 s each on 16 vCPUs (AMD EPYC).", "rev-vdW-DF2 force constants of an adsorbate by finite differences in our DFT code (125 atoms): 138 s on 16 vCPUs (AMD EPYC)."]}